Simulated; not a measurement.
{"material": "amorphous Be₀.₉P₀.₁O₁.₁₅ on 4H-SiC", "family": "amorphous insulators on GaN and silicon carbide", "design": {"channel": "4H-SiC", "host": "Be", "guest": "P", "share": 0.1, "nitrogen": 0}, "what": "one periodic stack of amorphous Be₀.₉P₀.₁O₁.₁₅ and 4H-SiC(0001), with two interfaces", "formula": "Be56C120H24O83P6Si120", "method": "Quenched from the melt with the learned potential PET-MAD, and partly relaxed in r²SCAN with the channel's inner planes held. The barriers use this stack's line-up, HSE06 edges for the channel, and dielectric-dependent PBE0 edges for the vibrating glass. The channel is two mirrored halves, whose backs are capped with hydrogen and face each other across a gap.", "check_against_measurements": {"summary": "Barriers for holes were compared with 18 photoemission values from three groups, mostly of simple oxides on GaN. A change of insulator within one group's values was 0.63 eV off, against 1.03 eV for predicting no change, but among the metal oxides alone it was hardly better than predicting no change. Barriers for electrons failed the same check (1.6 eV off, no better than no change), and oxynitrides, the interface's own dipole and the other properties are unchecked.", "properties": {"barrier for holes": {"bar": "missed, with an error in a change of 0.63 eV, where 0.5 was allowed and predicting no change gives 1.03", "least_change_taken_as_resolved": "0.65 eV"}}, "failed": {"barrier for electrons": "an error in a change of 1.63 eV, against a bar of 0.50 and 1.60 for predicting no change"}}, "known_limit": "Against 12 measured cases on GaN and SiC, ten of this method's conduction edges were within about 0.8 eV, as often high as low. MgO's was about 3 eV too low, and that of an oxide of Al and Ti 1.5 eV too high. So a change in the barrier for electrons between insulators was no better than predicting none.", "caveats": ["By our own rule, a cell is partly crystallised if its cations' strongest Bragg peak is over half a perfect crystal's. Glassy ones have 0.15 to 0.4 of it, and some lie between.", "The hybrid's gaps of these glasses can miss those of real films by about 2 eV either way. Silica's is 9.9 eV against a measured 8.9 (Afanas'ev and Stesmans, 2000), and MgO's barriers on GaN are 2.3 eV for holes and 0.1 for electrons, against a measured 1.2 and 2.8 (Supardan and colleagues, 2019)."], "quench_ps": 14.4, "partly_crystallised": false, "strongest_bragg_peak_of_the_cations": 0.258, "barriers_ev": {"electrons": 3.214, "holes": 2.292}, "r2scan_gap_at_one_k_point_ev": 2.74, "largest_force_left_ev_angstrom": 0.412, "structure_from_learned_potential": {"lattice_angstrom": [[9.228, 5.328, 0.0], [-9.228, 5.328, 0.0], [0.0, 0.0, 45.323]], "sites_fractional": [["Si", 0.0011, 0.5076, 0.6049], ["Si", 0.1746, 0.833, 0.6046], ["Si", 0.9989, 0.0045, 0.6051], ["Si", 0.169, 0.3334, 0.6034], ["Si", 0.3295, 0.6601, 0.6044], ["Si", 0.3303, 0.1608, 0.6037], ["Si", 0.4981, 0.4968, 0.6037], ["Si", 0.6671, 0.8349, 0.6063], ["Si", 0.5001, 0.0034, 0.6022], ["Si", 0.6669, 0.3336, 0.6038], ["Si", 0.8321, 0.6697, 0.6035], ["Si", 0.8289, 0.1682, 0.6057], ["C", 0.1679, 0.6666, 0.5898], ["C", 0.3325, 0.999, 0.5892], ["C", 0.1655, 0.1657, 0.59], ["C", 0.3334, 0.4989, 0.5896], ["C", 0.4986, 0.8315, 0.5922], ["C", 0.4982, 0.33, 0.591], ["C", 0.6651, 0.6675, 0.5909], ["C", 0.8322, 0.0012, 0.5917], ["C", 0.6676, 0.1685, 0.5892], ["C", 0.8328, 0.5025, 0.591], ["C", 0.0038, 0.8367, 0.5928], ["C", 0.9998, 0.3357, 0.5928], ["Si", 0.167, 0.6667, 0.5487], ["Si", 0.3329, 0.9997, 0.5483], ["Si", 0.1663, 0.1663, 0.5487], ["Si", 0.3332, 0.4999, 0.5485], ["Si", 0.4998, 0.8326, 0.5495], ["Si", 0.4995, 0.3324, 0.549], ["Si", 0.6662, 0.667, 0.5491], ["Si", 0.833, 0.0003, 0.5495], ["Si", 0.6671, 0.1671, 0.5484], ["Si", 0.8333, 0.5004, 0.549], ["Si", 0.0011, 0.8344, 0.5496], ["Si", 0.9997, 0.3338, 0.5497], ["C", 0.1667, 0.5, 0.5353], ["C", 0.3333, 0.8333, 0.5353], ["C", 0.1667, 1.0, 0.5353], ["C", 0.3333, 0.3333, 0.5353], ["C", 0.5, 0.6667, 0.5353], ["C", 0.5, 0.1667, 0.5353], ["C", 0.6667, 0.5, 0.5353], ["C", 0.8333, 0.8333, 0.5353], ["C", 0.6667, 1.0, 0.5353], ["C", 0.8333, 0.3333, 0.5353], ["C", 0.0, 0.6667, 0.5353], ["C", 0.0, 0.1667, 0.5353], ["Si", 0.1667, 0.5, 0.4935], ["Si", 0.3333, 0.8333, 0.4935], ["Si", 0.1667, 1.0, 0.4935], ["Si", 0.3333, 0.3333, 0.4935], ["Si", 0.5, 0.6667, 0.4935], ["Si", 0.5, 0.1667, 0.4935], ["Si", 0.6667, 0.5, 0.4935], ["Si", 0.8333, 0.8333, 0.4935], ["Si", 0.6667, 1.0, 0.4935], ["Si", 0.8333, 0.3333, 0.4935], ["Si", 0.0, 0.6667, 0.4935], ["Si", 0.0, 0.1667, 0.4935], ["C", 0.1667, 0.6667, 0.4796], ["C", 0.3333, 0.0, 0.4796], ["C", 0.1667, 0.1667, 0.4796], ["C", 0.3333, 0.5, 0.4796], ["C", 0.5, 0.8333, 0.4796], ["C", 0.5, 0.3333, 0.4796], ["C", 0.6667, 0.6667, 0.4796], ["C", 0.8333, 0.0, 0.4796], ["C", 0.6667, 0.1667, 0.4796], ["C", 0.8333, 0.5, 0.4796], ["C", 0.0, 0.8333, 0.4796], ["C", 0.0, 0.3333, 0.4796], ["Si", 0.1667, 0.6667, 0.438], ["Si", 0.3333, 0.0, 0.438], ["Si", 0.1667, 0.1667, 0.438], ["Si", 0.3333, 0.5, 0.438], ["Si", 0.5, 0.8333, 0.438], ["Si", 0.5, 0.3333, 0.438], ["Si", 0.6667, 0.6667, 0.438], ["Si", 0.8333, 0.0, 0.438], ["Si", 0.6667, 0.1667, 0.438], ["Si", 0.8333, 0.5, 0.438], ["Si", 0.0, 0.8333, 0.438], ["Si", 0.0, 0.3333, 0.438], ["C", 1.0, 0.5, 0.4242], ["C", 0.1667, 0.8333, 0.4242], ["C", 0.0, 0.0, 0.4242], ["C", 0.1667, 0.3333, 0.4242], ["C", 0.3333, 0.6667, 0.4242], ["C", 0.3333, 0.1667, 0.4242], ["C", 0.5, 0.5, 0.4242], ["C", 0.6667, 0.8333, 0.4242], ["C", 0.5, 1.0, 0.4242], ["C", 0.6667, 0.3333, 0.4242], ["C", 0.8333, 0.6667, 0.4242], ["C", 0.8333, 0.1667, 0.4242], ["Si", 1.0, 0.5, 0.3824], ["Si", 0.1667, 0.8333, 0.3824], ["Si", 0.0, 0.0, 0.3824], ["Si", 0.1667, 0.3333, 0.3824], ["Si", 0.3333, 0.6667, 0.3824], ["Si", 0.3333, 0.1667, 0.3824], ["Si", 0.5, 0.5, 0.3824], ["Si", 0.6667, 0.8333, 0.3824], ["Si", 0.5, 1.0, 0.3824], ["Si", 0.6667, 0.3333, 0.3824], ["Si", 0.8333, 0.6667, 0.3824], ["Si", 0.8333, 0.1667, 0.3824], ["C", 0.1667, 0.6667, 0.3685], ["C", 0.3333, 0.0, 0.3685], ["C", 0.1667, 0.1667, 0.3685], ["C", 0.3333, 0.5, 0.3685], ["C", 0.5, 0.8333, 0.3685], ["C", 0.5, 0.3333, 0.3685], ["C", 0.6667, 0.6667, 0.3685], ["C", 0.8333, 0.0, 0.3685], ["C", 0.6667, 0.1667, 0.3685], ["C", 0.8333, 0.5, 0.3685], ["C", 0.0, 0.8333, 0.3685], ["C", 0.0, 0.3333, 0.3685], ["H", 0.1667, 0.6667, 0.3449], ["H", 0.3333, 0.0, 0.3449], ["H", 0.1667, 0.1667, 0.3449], ["H", 0.3333, 0.5, 0.3449], ["H", 0.5, 0.8333, 0.3449], ["H", 0.5, 0.3333, 0.3449], ["H", 0.6667, 0.6667, 0.3449], ["H", 0.8333, 0.0, 0.3449], ["H", 0.6667, 0.1667, 0.3449], ["H", 0.8333, 0.5, 0.3449], ["H", 0.0, 0.8333, 0.3449], ["H", 0.0, 0.3333, 0.3449], ["Si", 0.0044, 0.5086, 0.9991], ["Si", 0.173, 0.837, 0.9988], ["Si", 0.9965, 0.9967, 0.0027], ["Si", 0.1633, 0.3293, 0.9995], ["Si", 0.335, 0.669, 0.9997], ["Si", 0.3313, 0.1711, 0.9989], ["Si", 0.4991, 0.5052, 0.0002], ["Si", 0.6682, 0.8346, 0.0034], ["Si", 0.499, 0.0012, 0.9994], ["Si", 0.669, 0.3353, 0.9994], ["Si", 0.8332, 0.6683, 0.0036], ["Si", 0.8247, 0.1655, 0.9974], ["C", 0.1699, 0.6697, 0.0139], ["C", 0.3352, 0.0059, 0.0133], ["C", 0.1639, 0.1647, 0.014], ["C", 0.3296, 0.4986, 0.0136], ["C", 0.5012, 0.8353, 0.0142], ["C", 0.5011, 0.337, 0.0124], ["C", 0.6658, 0.6672, 0.016], ["C", 0.8331, 0.0045, 0.0144], ["C", 0.6644, 0.1675, 0.0137], ["C", 0.8348, 0.5016, 0.0138], ["C", 0.0033, 0.8337, 0.0147], ["C", 0.9966, 0.3339, 0.0112], ["Si", 0.1672, 0.667, 0.0554], ["Si", 0.3338, 0.0015, 0.0551], ["Si", 0.1665, 0.1663, 0.0558], ["Si", 0.3322, 0.4996, 0.0554], ["Si", 0.4999, 0.8338, 0.0558], ["Si", 0.5001, 0.3336, 0.055], ["Si", 0.6659, 0.6663, 0.0568], ["Si", 0.8332, 0.0017, 0.056], ["Si", 0.6661, 0.1665, 0.0553], ["Si", 0.8338, 0.4999, 0.0557], ["Si", 0.0015, 0.8335, 0.0561], ["Si", 0.9992, 0.3335, 0.0545], ["C", 0.1667, 0.5, 0.0693], ["C", 0.3333, 0.8333, 0.0693], ["C", 0.1667, 1.0, 0.0693], ["C", 0.3333, 0.3333, 0.0693], ["C", 0.5, 0.6667, 0.0693], ["C", 0.5, 0.1667, 0.0693], ["C", 0.6667, 0.5, 0.0693], ["C", 0.8333, 0.8333, 0.0693], ["C", 0.6667, 1.0, 0.0693], ["C", 0.8333, 0.3333, 0.0693], ["C", 0.0, 0.6667, 0.0693], ["C", 0.0, 0.1667, 0.0693], ["Si", 0.1667, 0.5, 0.1111], ["Si", 0.3333, 0.8333, 0.1111], ["Si", 0.1667, 1.0, 0.1111], ["Si", 0.3333, 0.3333, 0.1111], ["Si", 0.5, 0.6667, 0.1111], ["Si", 0.5, 0.1667, 0.1111], ["Si", 0.6667, 0.5, 0.1111], ["Si", 0.8333, 0.8333, 0.1111], ["Si", 0.6667, 1.0, 0.1111], ["Si", 0.8333, 0.3333, 0.1111], ["Si", 0.0, 0.6667, 0.1111], ["Si", 0.0, 0.1667, 0.1111], ["C", 0.1667, 0.6667, 0.125], ["C", 0.3333, 0.0, 0.125], ["C", 0.1667, 0.1667, 0.125], ["C", 0.3333, 0.5, 0.125], ["C", 0.5, 0.8333, 0.125], ["C", 0.5, 0.3333, 0.125], ["C", 0.6667, 0.6667, 0.125], ["C", 0.8333, 0.0, 0.125], ["C", 0.6667, 0.1667, 0.125], ["C", 0.8333, 0.5, 0.125], ["C", 0.0, 0.8333, 0.125], ["C", 0.0, 0.3333, 0.125], ["Si", 0.1667, 0.6667, 0.1667], ["Si", 0.3333, 0.0, 0.1667], ["Si", 0.1667, 0.1667, 0.1667], ["Si", 0.3333, 0.5, 0.1667], ["Si", 0.5, 0.8333, 0.1667], ["Si", 0.5, 0.3333, 0.1667], ["Si", 0.6667, 0.6667, 0.1667], ["Si", 0.8333, 0.0, 0.1667], ["Si", 0.6667, 0.1667, 0.1667], ["Si", 0.8333, 0.5, 0.1667], ["Si", 0.0, 0.8333, 0.1667], ["Si", 0.0, 0.3333, 0.1667], ["C", 1.0, 0.5, 0.1804], ["C", 0.1667, 0.8333, 0.1804], ["C", 0.0, 0.0, 0.1804], ["C", 0.1667, 0.3333, 0.1804], ["C", 0.3333, 0.6667, 0.1804], ["C", 0.3333, 0.1667, 0.1804], ["C", 0.5, 0.5, 0.1804], ["C", 0.6667, 0.8333, 0.1804], ["C", 0.5, 1.0, 0.1804], ["C", 0.6667, 0.3333, 0.1804], ["C", 0.8333, 0.6667, 0.1804], ["C", 0.8333, 0.1667, 0.1804], ["Si", 1.0, 0.5, 0.2222], ["Si", 0.1667, 0.8333, 0.2222], ["Si", 0.0, 0.0, 0.2222], ["Si", 0.1667, 0.3333, 0.2222], ["Si", 0.3333, 0.6667, 0.2222], ["Si", 0.3333, 0.1667, 0.2222], ["Si", 0.5, 0.5, 0.2222], ["Si", 0.6667, 0.8333, 0.2222], ["Si", 0.5, 1.0, 0.2222], ["Si", 0.6667, 0.3333, 0.2222], ["Si", 0.8333, 0.6667, 0.2222], ["Si", 0.8333, 0.1667, 0.2222], ["C", 0.1667, 0.6667, 0.2361], ["C", 0.3333, 0.0, 0.2361], ["C", 0.1667, 0.1667, 0.2361], ["C", 0.3333, 0.5, 0.2361], ["C", 0.5, 0.8333, 0.2361], ["C", 0.5, 0.3333, 0.2361], ["C", 0.6667, 0.6667, 0.2361], ["C", 0.8333, 0.0, 0.2361], ["C", 0.6667, 0.1667, 0.2361], ["C", 0.8333, 0.5, 0.2361], ["C", 0.0, 0.8333, 0.2361], ["C", 0.0, 0.3333, 0.2361], ["H", 0.1667, 0.6667, 0.2597], ["H", 0.3333, 0.0, 0.2597], ["H", 0.1667, 0.1667, 0.2597], ["H", 0.3333, 0.5, 0.2597], ["H", 0.5, 0.8333, 0.2597], ["H", 0.5, 0.3333, 0.2597], ["H", 0.6667, 0.6667, 0.2597], ["H", 0.8333, 0.0, 0.2597], ["H", 0.6667, 0.1667, 0.2597], ["H", 0.8333, 0.5, 0.2597], ["H", 0.0, 0.8333, 0.2597], ["H", 0.0, 0.3333, 0.2597], ["O", 0.4267, 0.7355, 0.7841], ["Be", 0.9596, 0.8599, 0.7212], ["Be", 0.3342, 0.8661, 0.9473], ["Be", 0.8297, 0.2066, 0.6802], ["P", 0.2276, 0.238, 0.9407], ["O", 0.6932, 0.8714, 0.7424], ["P", 0.8289, 0.8252, 0.9547], ["Be", 0.5795, 0.8145, 0.8546], ["Be", 0.5975, 0.7681, 0.6703], ["O", 0.8999, 0.8424, 0.6842], ["Be", 0.4961, 0.1515, 0.7004], ["P", 0.8309, 0.4351, 0.7744], ["O", 0.2488, 0.1827, 0.7468], ["O", 0.1671, 0.4242, 0.7191], ["Be", 0.3104, 0.5975, 0.8037], ["Be", 0.3313, 0.5056, 0.7131], ["Be", 0.345, 0.9862, 0.6543], ["O", 0.8275, 0.6894, 0.9671], ["O", 0.4907, 0.9861, 0.9634], ["Be", 0.1454, 0.3966, 0.7512], ["Be", 0.4582, 0.6462, 0.9485], ["O", 0.3035, 0.625, 0.6407], ["Be", 0.1812, 0.7606, 0.7142], ["O", 0.7841, 0.1421, 0.7432], ["O", 0.5797, 0.2957, 0.8693], ["O", 0.145, 0.5892, 0.9142], ["O", 0.1951, 0.8418, 0.9639], ["O", 0.6288, 0.1849, 0.9209], ["Be", 0.6724, 0.542, 0.8007], ["Be", 0.4579, 0.6112, 0.8852], ["O", 0.5509, 0.9969, 0.7724], ["Be", 0.4256, 0.8802, 0.7011], ["Be", 0.1754, 0.1692, 0.6465], ["Be", 0.3436, 0.6703, 0.7549], ["O", 0.4814, 0.4918, 0.8704], ["Be", 0.2248, 0.7367, 0.8969], ["Be", 0.3279, 0.4804, 0.6525], ["O", 0.8499, 0.0701, 0.6896], ["O", 0.5014, 0.5347, 0.965], ["O", 0.941, 0.6367, 0.9204], ["O", 0.9378, 0.3737, 0.6851], ["O", 0.5326, 0.0256, 0.8713], ["O", 0.3683, 0.4684, 0.6842], ["O", 0.9854, 0.0225, 0.7315], ["Be", 0.5539, 0.7691, 0.7237], ["O", 0.9633, 0.9622, 0.9661], ["O", 0.1756, 0.7578, 0.8665], ["Be", 0.4959, 0.4465, 0.6758], ["O", 0.0115, 0.0393, 0.642], ["O", 0.1356, 0.6336, 0.6888], ["O", 0.3324, 0.8092, 0.7319], ["Be", 0.0305, 0.9576, 0.815], ["Be", 0.4476, 0.0153, 0.8439], ["Be", 0.5259, 0.2796, 0.8365], ["O", 0.5938, 0.4279, 0.9178], ["Be", 0.483, 0.8913, 0.8946], ["O", 0.817, 0.5371, 0.7957], ["O", 0.6476, 0.6431, 0.6808], ["Be", 0.8258, 0.0382, 0.7234], ["O", 0.3016, 0.9889, 0.7746], ["P", 0.0001, 0.5369, 0.9285], ["Be", 0.7788, 0.958, 0.8155], ["O", 0.3689, 0.8786, 0.8233], ["Be", 0.5403, 0.6968, 0.8013], ["O", 0.5208, 0.3219, 0.6871], ["Be", 0.4989, 0.4863, 0.9304], ["O", 0.8206, 0.8114, 0.9217], ["O", 0.2975, 0.1289, 0.6399], ["O", 0.7988, 0.1655, 0.6411], ["O", 0.6733, 0.325, 0.6395], ["O", 0.4178, 0.5632, 0.8187], ["O", 0.0681, 0.7978, 0.7233], ["Be", 0.8481, 0.8508, 0.8598], ["O", 0.6801, 0.8434, 0.6422], ["P", 0.8044, 0.683, 0.6733], ["O", 0.3466, 0.86, 0.9141], ["O", 0.1378, 0.9182, 0.8271], ["O", 0.6612, 0.1922, 0.6845], ["O", 0.3559, 0.6848, 0.9641], ["Be", 0.6964, 0.9976, 0.7648], ["O", 0.6888, 0.3399, 0.9639], ["O", 0.8915, 0.9317, 0.8304], ["O", 0.4354, 0.7376, 0.8723], ["O", 0.6618, 0.6727, 0.787], ["Be", 0.7288, 0.7524, 0.758], ["O", 0.1559, 0.301, 0.9637], ["O", 0.9283, 0.3735, 0.7878], ["O", 0.0571, 0.0216, 0.7837], ["Be", 0.654, 0.3314, 0.6739], ["O", 0.8291, 0.6855, 0.6397], ["Be", 0.0816, 0.4662, 0.6998], ["O", 0.4785, 0.1209, 0.7352], ["Be", 0.912, 0.7423, 0.9038], ["O", 0.7918, 0.1523, 0.9617], ["Be", 0.2518, 0.734, 0.84], ["Be", 0.6479, 0.1553, 0.6504], ["Be", 0.6113, 0.3147, 0.9336], ["Be", 0.6256, 0.1536, 0.7534], ["P", 0.0915, 0.1132, 0.757], ["Be", 0.2941, 0.9841, 0.8098], ["Be", 0.934, 0.6691, 0.7383], ["O", 0.6923, 0.8285, 0.9663], ["Be", 0.0885, 0.5031, 0.7963], ["Be", 0.347, 0.1155, 0.7538], ["O", 0.1927, 0.3241, 0.6397], ["O", 0.8327, 0.7306, 0.7394], ["Be", 0.4718, 0.4827, 0.8367], ["O", 0.8948, 0.3805, 0.921], ["O", 0.6109, 0.8586, 0.8213], ["O", 0.8388, 0.5683, 0.6846], ["O", 0.6852, 0.306, 0.7676], ["Be", 0.5897, 0.1733, 0.8862], ["O", 0.4322, 0.6229, 0.7342], ["O", 0.2139, 0.8318, 0.6404], ["Be", 0.8913, 0.9844, 0.6685], ["O", 0.5209, 0.6452, 0.9177], ["Be", 0.6619, 0.8145, 0.9066], ["O", 0.3788, 0.9847, 0.6872], ["O", 0.702, 0.8158, 0.873], ["O", 0.9489, 0.8001, 0.873], ["O", 0.5582, 0.4227, 0.8203], ["O", 0.4986, 0.0291, 0.6377], ["O", 0.918, 0.5229, 0.7472], ["Be", 0.552, 0.4076, 0.8849], ["Be", 0.6161, 0.0358, 0.938], ["O", 0.1233, 0.1154, 0.923], ["O", 0.811, 0.0622, 0.7907], ["Be", 0.4001, 0.9519, 0.7553], ["Be", 0.1806, 0.6687, 0.6539], ["O", 0.1795, 0.594, 0.8211], ["O", 0.0583, 0.2393, 0.7635], ["O", 0.0183, 0.5508, 0.64], ["O", 0.6191, 0.9268, 0.9166], ["Be", 0.0892, 0.828, 0.8559], ["Be", 0.8906, 0.2024, 0.773], ["Be", 0.4889, 0.8831, 0.8013], ["O", 0.2012, 0.5252, 0.7715], ["Be", 0.9556, 0.5189, 0.6732], ["O", 0.3219, 0.1926, 0.9628], ["O", 0.335, 0.3699, 0.9238], ["O", 0.5292, 0.8213, 0.693], ["Be", 0.7789, 0.2683, 0.9417], ["O", 0.4789, 0.4882, 0.6391], ["O", 0.013, 0.5339, 0.9634], ["O", 0.4238, 0.1256, 0.8269]]}, "structure_after_r2scan": {"lattice_angstrom": [[9.228, 5.328, 0.0], [-9.228, 5.328, 0.0], [0.0, 0.0, 45.323]], "sites_fractional": [["Si", 0.9997, 0.5036, 0.6051], ["Si", 0.1742, 0.8311, 0.6054], ["Si", 0.9968, 0.0038, 0.6045], ["Si", 0.1666, 0.332, 0.6032], ["Si", 0.3293, 0.6583, 0.6048], ["Si", 0.3262, 0.1605, 0.6046], ["Si", 0.4975, 0.4943, 0.604], ["Si", 0.6687, 0.835, 0.6058], ["Si", 0.5001, 0.0024, 0.6027], ["Si", 0.6672, 0.3305, 0.6041], ["Si", 0.8314, 0.6666, 0.6038], ["Si", 0.8279, 0.1634, 0.6032], ["C", 0.1667, 0.6643, 0.5902], ["C", 0.332, 0.9985, 0.59], ["C", 0.1638, 0.1653, 0.5894], ["C", 0.3332, 0.4976, 0.5897], ["C", 0.4983, 0.8306, 0.5925], ["C", 0.4982, 0.3282, 0.5914], ["C", 0.6646, 0.666, 0.5913], ["C", 0.8309, 0.9982, 0.5899], ["C", 0.6661, 0.1664, 0.5888], ["C", 0.8324, 0.5005, 0.591], ["C", 0.0031, 0.8349, 0.5932], ["C", 0.998, 0.3336, 0.592], ["Si", 0.1668, 0.6663, 0.549], ["Si", 0.3327, 0.9997, 0.5488], ["Si", 0.1662, 0.1663, 0.5486], ["Si", 0.3332, 0.4997, 0.5487], ["Si", 0.4996, 0.8323, 0.5497], ["Si", 0.4994, 0.3319, 0.5494], ["Si", 0.666, 0.6667, 0.5493], ["Si", 0.8328, 0.9994, 0.5488], ["Si", 0.6665, 0.1667, 0.5482], ["Si", 0.8332, 0.4999, 0.5492], ["Si", 0.0013, 0.8341, 0.5498], ["Si", 0.9997, 0.3337, 0.5495], ["C", 0.1667, 0.5, 0.5353], ["C", 0.3333, 0.8333, 0.5353], ["C", 0.1667, 1.0, 0.5353], ["C", 0.3333, 0.3333, 0.5353], ["C", 0.5, 0.6667, 0.5353], ["C", 0.5, 0.1667, 0.5353], ["C", 0.6667, 0.5, 0.5353], ["C", 0.8333, 0.8333, 0.5353], ["C", 0.6667, 1.0, 0.5353], ["C", 0.8333, 0.3333, 0.5353], ["C", 0.0, 0.6667, 0.5353], ["C", 0.0, 0.1667, 0.5353], ["Si", 0.1667, 0.5, 0.4935], ["Si", 0.3333, 0.8333, 0.4935], ["Si", 0.1667, 1.0, 0.4935], ["Si", 0.3333, 0.3333, 0.4935], ["Si", 0.5, 0.6667, 0.4935], ["Si", 0.5, 0.1667, 0.4935], ["Si", 0.6667, 0.5, 0.4935], ["Si", 0.8333, 0.8333, 0.4935], ["Si", 0.6667, 1.0, 0.4935], ["Si", 0.8333, 0.3333, 0.4935], ["Si", 0.0, 0.6667, 0.4935], ["Si", 0.0, 0.1667, 0.4935], ["C", 0.1667, 0.6667, 0.4796], ["C", 0.3333, 0.0, 0.4796], ["C", 0.1667, 0.1667, 0.4796], ["C", 0.3333, 0.5, 0.4796], ["C", 0.5, 0.8333, 0.4796], ["C", 0.5, 0.3333, 0.4796], ["C", 0.6667, 0.6667, 0.4796], ["C", 0.8333, 0.0, 0.4796], ["C", 0.6667, 0.1667, 0.4796], ["C", 0.8333, 0.5, 0.4796], ["C", 0.0, 0.8333, 0.4796], ["C", 0.0, 0.3333, 0.4796], ["Si", 0.1667, 0.6667, 0.438], ["Si", 0.3333, 0.0, 0.438], ["Si", 0.1667, 0.1667, 0.438], ["Si", 0.3333, 0.5, 0.438], ["Si", 0.5, 0.8333, 0.438], ["Si", 0.5, 0.3333, 0.438], ["Si", 0.6667, 0.6667, 0.438], ["Si", 0.8333, 0.0, 0.438], ["Si", 0.6667, 0.1667, 0.438], ["Si", 0.8333, 0.5, 0.438], ["Si", 0.0, 0.8333, 0.438], ["Si", 0.0, 0.3333, 0.438], ["C", 1.0, 0.5, 0.4242], ["C", 0.1667, 0.8333, 0.4242], ["C", 0.0, 0.0, 0.4242], ["C", 0.1667, 0.3333, 0.4242], ["C", 0.3333, 0.6667, 0.4242], ["C", 0.3333, 0.1667, 0.4242], ["C", 0.5, 0.5, 0.4242], ["C", 0.6667, 0.8333, 0.4242], ["C", 0.5, 1.0, 0.4242], ["C", 0.6667, 0.3333, 0.4242], ["C", 0.8333, 0.6667, 0.4242], ["C", 0.8333, 0.1667, 0.4242], ["Si", 1.0, 0.5, 0.3824], ["Si", 0.1667, 0.8333, 0.3824], ["Si", 0.0, 0.0, 0.3824], ["Si", 0.1667, 0.3333, 0.3824], ["Si", 0.3333, 0.6667, 0.3824], ["Si", 0.3333, 0.1667, 0.3824], ["Si", 0.5, 0.5, 0.3824], ["Si", 0.6667, 0.8333, 0.3824], ["Si", 0.5, 1.0, 0.3824], ["Si", 0.6667, 0.3333, 0.3824], ["Si", 0.8333, 0.6667, 0.3824], ["Si", 0.8333, 0.1667, 0.3824], ["C", 0.1667, 0.6667, 0.3685], ["C", 0.3333, 0.0, 0.3685], ["C", 0.1667, 0.1667, 0.3685], ["C", 0.3333, 0.5, 0.3685], ["C", 0.5, 0.8333, 0.3685], ["C", 0.5, 0.3333, 0.3685], ["C", 0.6667, 0.6667, 0.3685], ["C", 0.8333, 0.0, 0.3685], ["C", 0.6667, 0.1667, 0.3685], ["C", 0.8333, 0.5, 0.3685], ["C", 0.0, 0.8333, 0.3685], ["C", 0.0, 0.3333, 0.3685], ["H", 0.1667, 0.6667, 0.3449], ["H", 0.3333, 0.0, 0.3449], ["H", 0.1667, 0.1667, 0.3449], ["H", 0.3333, 0.5, 0.3449], ["H", 0.5, 0.8333, 0.3449], ["H", 0.5, 0.3333, 0.3449], ["H", 0.6667, 0.6667, 0.3449], ["H", 0.8333, 0.0, 0.3449], ["H", 0.6667, 0.1667, 0.3449], ["H", 0.8333, 0.5, 0.3449], ["H", 0.0, 0.8333, 0.3449], ["H", 0.0, 0.3333, 0.3449], ["Si", 0.0048, 0.5075, 0.9992], ["Si", 0.1736, 0.8359, 0.9987], ["Si", 0.9972, 0.9959, 0.0028], ["Si", 0.1635, 0.3284, 0.9996], ["Si", 0.3359, 0.6674, 0.9996], ["Si", 0.3316, 0.1703, 0.9991], ["Si", 0.4999, 0.5037, 0.0004], ["Si", 0.6688, 0.8336, 0.0033], ["Si", 0.4996, 0.0001, 0.9995], ["Si", 0.6695, 0.3338, 0.9997], ["Si", 0.8338, 0.6672, 0.0036], ["Si", 0.826, 0.1646, 0.9978], ["C", 0.1704, 0.6686, 0.0138], ["C", 0.3355, 0.0052, 0.0132], ["C", 0.1642, 0.164, 0.0142], ["C", 0.3301, 0.4971, 0.0137], ["C", 0.5019, 0.8344, 0.0142], ["C", 0.5016, 0.3357, 0.0125], ["C", 0.6663, 0.6664, 0.016], ["C", 0.8336, 0.0034, 0.0145], ["C", 0.6649, 0.1663, 0.0139], ["C", 0.8354, 0.5008, 0.0138], ["C", 0.004, 0.8328, 0.0148], ["C", 0.9975, 0.3336, 0.0113], ["Si", 0.1674, 0.6669, 0.0552], ["Si", 0.3339, 0.0014, 0.055], ["Si", 0.1664, 0.1659, 0.0557], ["Si", 0.3321, 0.4993, 0.0552], ["Si", 0.5002, 0.8336, 0.0557], ["Si", 0.5003, 0.3333, 0.0549], ["Si", 0.6659, 0.6661, 0.0566], ["Si", 0.8332, 0.0015, 0.0559], ["Si", 0.666, 0.1662, 0.0552], ["Si", 0.8339, 0.4999, 0.0556], ["Si", 0.0018, 0.8333, 0.056], ["Si", 0.9993, 0.3334, 0.0545], ["C", 0.1667, 0.5, 0.0693], ["C", 0.3333, 0.8333, 0.0693], ["C", 0.1667, 1.0, 0.0693], ["C", 0.3333, 0.3333, 0.0693], ["C", 0.5, 0.6667, 0.0693], ["C", 0.5, 0.1667, 0.0693], ["C", 0.6667, 0.5, 0.0693], ["C", 0.8333, 0.8333, 0.0693], ["C", 0.6667, 1.0, 0.0693], ["C", 0.8333, 0.3333, 0.0693], ["C", 0.0, 0.6667, 0.0693], ["C", 0.0, 0.1667, 0.0693], ["Si", 0.1667, 0.5, 0.1111], ["Si", 0.3333, 0.8333, 0.1111], ["Si", 0.1667, 1.0, 0.1111], ["Si", 0.3333, 0.3333, 0.1111], ["Si", 0.5, 0.6667, 0.1111], ["Si", 0.5, 0.1667, 0.1111], ["Si", 0.6667, 0.5, 0.1111], ["Si", 0.8333, 0.8333, 0.1111], ["Si", 0.6667, 1.0, 0.1111], ["Si", 0.8333, 0.3333, 0.1111], ["Si", 0.0, 0.6667, 0.1111], ["Si", 0.0, 0.1667, 0.1111], ["C", 0.1667, 0.6667, 0.125], ["C", 0.3333, 0.0, 0.125], ["C", 0.1667, 0.1667, 0.125], ["C", 0.3333, 0.5, 0.125], ["C", 0.5, 0.8333, 0.125], ["C", 0.5, 0.3333, 0.125], ["C", 0.6667, 0.6667, 0.125], ["C", 0.8333, 0.0, 0.125], ["C", 0.6667, 0.1667, 0.125], ["C", 0.8333, 0.5, 0.125], ["C", 0.0, 0.8333, 0.125], ["C", 0.0, 0.3333, 0.125], ["Si", 0.1667, 0.6667, 0.1667], ["Si", 0.3333, 0.0, 0.1667], ["Si", 0.1667, 0.1667, 0.1667], ["Si", 0.3333, 0.5, 0.1667], ["Si", 0.5, 0.8333, 0.1667], ["Si", 0.5, 0.3333, 0.1667], ["Si", 0.6667, 0.6667, 0.1667], ["Si", 0.8333, 0.0, 0.1667], ["Si", 0.6667, 0.1667, 0.1667], ["Si", 0.8333, 0.5, 0.1667], ["Si", 0.0, 0.8333, 0.1667], ["Si", 0.0, 0.3333, 0.1667], ["C", 1.0, 0.5, 0.1804], ["C", 0.1667, 0.8333, 0.1804], ["C", 0.0, 0.0, 0.1804], ["C", 0.1667, 0.3333, 0.1804], ["C", 0.3333, 0.6667, 0.1804], ["C", 0.3333, 0.1667, 0.1804], ["C", 0.5, 0.5, 0.1804], ["C", 0.6667, 0.8333, 0.1804], ["C", 0.5, 1.0, 0.1804], ["C", 0.6667, 0.3333, 0.1804], ["C", 0.8333, 0.6667, 0.1804], ["C", 0.8333, 0.1667, 0.1804], ["Si", 1.0, 0.5, 0.2222], ["Si", 0.1667, 0.8333, 0.2222], ["Si", 0.0, 0.0, 0.2222], ["Si", 0.1667, 0.3333, 0.2222], ["Si", 0.3333, 0.6667, 0.2222], ["Si", 0.3333, 0.1667, 0.2222], ["Si", 0.5, 0.5, 0.2222], ["Si", 0.6667, 0.8333, 0.2222], ["Si", 0.5, 1.0, 0.2222], ["Si", 0.6667, 0.3333, 0.2222], ["Si", 0.8333, 0.6667, 0.2222], ["Si", 0.8333, 0.1667, 0.2222], ["C", 0.1667, 0.6667, 0.2361], ["C", 0.3333, 0.0, 0.2361], ["C", 0.1667, 0.1667, 0.2361], ["C", 0.3333, 0.5, 0.2361], ["C", 0.5, 0.8333, 0.2361], ["C", 0.5, 0.3333, 0.2361], ["C", 0.6667, 0.6667, 0.2361], ["C", 0.8333, 0.0, 0.2361], ["C", 0.6667, 0.1667, 0.2361], ["C", 0.8333, 0.5, 0.2361], ["C", 0.0, 0.8333, 0.2361], ["C", 0.0, 0.3333, 0.2361], ["H", 0.1667, 0.6667, 0.2597], ["H", 0.3333, 0.0, 0.2597], ["H", 0.1667, 0.1667, 0.2597], ["H", 0.3333, 0.5, 0.2597], ["H", 0.5, 0.8333, 0.2597], ["H", 0.5, 0.3333, 0.2597], ["H", 0.6667, 0.6667, 0.2597], ["H", 0.8333, 0.0, 0.2597], ["H", 0.6667, 0.1667, 0.2597], ["H", 0.8333, 0.5, 0.2597], ["H", 0.0, 0.8333, 0.2597], ["H", 0.0, 0.3333, 0.2597], ["O", 0.4378, 0.7286, 0.7842], ["Be", 0.9711, 0.8407, 0.7199], ["Be", 0.3359, 0.8694, 0.947], ["Be", 0.8182, 0.2017, 0.6947], ["P", 0.2272, 0.2374, 0.9408], ["O", 0.7015, 0.859, 0.7415], ["P", 0.8314, 0.8246, 0.9548], ["Be", 0.5895, 0.8128, 0.8546], ["Be", 0.6188, 0.7716, 0.6709], ["O", 0.9351, 0.8024, 0.6851], ["Be", 0.4976, 0.1424, 0.7], ["P", 0.8435, 0.4263, 0.7747], ["O", 0.25, 0.1633, 0.7451], ["O", 0.1729, 0.423, 0.7205], ["Be", 0.3214, 0.5908, 0.8043], ["Be", 0.3353, 0.4945, 0.7132], ["Be", 0.3541, 0.9592, 0.656], ["O", 0.8288, 0.6885, 0.9671], ["O", 0.4916, 0.9849, 0.9635], ["Be", 0.156, 0.3832, 0.7521], ["Be", 0.4611, 0.6435, 0.9485], ["O", 0.3043, 0.6218, 0.6411], ["Be", 0.192, 0.7531, 0.7157], ["O", 0.7944, 0.1335, 0.7401], ["O", 0.582, 0.2891, 0.8699], ["O", 0.1467, 0.5867, 0.9145], ["O", 0.1966, 0.8416, 0.9638], ["O", 0.631, 0.1803, 0.9212], ["Be", 0.6822, 0.5339, 0.801], ["Be", 0.4646, 0.6076, 0.8854], ["O", 0.5601, 0.9902, 0.7715], ["Be", 0.4331, 0.8649, 0.7026], ["Be", 0.1596, 0.1669, 0.6466], ["Be", 0.356, 0.6564, 0.7554], ["O", 0.4884, 0.4876, 0.871], ["Be", 0.2287, 0.733, 0.8969], ["Be", 0.3248, 0.4783, 0.6525], ["O", 0.8344, 0.0605, 0.689], ["O", 0.5035, 0.5322, 0.9652], ["O", 0.9453, 0.6378, 0.9206], ["O", 0.9379, 0.3644, 0.6892], ["O", 0.5394, 0.0217, 0.8715], ["O", 0.3606, 0.4504, 0.6839], ["O", 0.9888, 0.0084, 0.7287], ["Be", 0.5635, 0.7523, 0.723], ["O", 0.965, 0.9615, 0.9663], ["O", 0.1827, 0.7546, 0.8662], ["Be", 0.4662, 0.4044, 0.6732], ["O", 0.9959, 0.0435, 0.6404], ["O", 0.1423, 0.6296, 0.6898], ["O", 0.3428, 0.7953, 0.7331], ["Be", 0.0365, 0.9482, 0.8136], ["Be", 0.457, 0.0103, 0.8437], ["Be", 0.5317, 0.2731, 0.8369], ["O", 0.5926, 0.4209, 0.9186], ["Be", 0.4881, 0.8874, 0.8947], ["O", 0.8253, 0.5241, 0.7963], ["O", 0.6646, 0.6555, 0.6818], ["Be", 0.8325, 0.0166, 0.7217], ["O", 0.309, 0.977, 0.7747], ["P", 0.0017, 0.5359, 0.9286], ["Be", 0.7886, 0.9531, 0.8144], ["O", 0.3791, 0.8728, 0.8232], ["Be", 0.5521, 0.6913, 0.8018], ["O", 0.5114, 0.3004, 0.6854], ["Be", 0.4999, 0.4824, 0.9307], ["O", 0.8264, 0.8127, 0.9217], ["O", 0.2852, 0.1353, 0.6399], ["O", 0.7983, 0.1416, 0.6389], ["O", 0.6816, 0.3157, 0.6396], ["O", 0.4304, 0.5607, 0.8196], ["O", 0.0892, 0.7958, 0.7283], ["Be", 0.8611, 0.8561, 0.8599], ["O", 0.6936, 0.8568, 0.6421], ["P", 0.8089, 0.6656, 0.6737], ["O", 0.3504, 0.857, 0.914], ["O", 0.1455, 0.9125, 0.8264], ["O", 0.6659, 0.1909, 0.6857], ["O", 0.3583, 0.681, 0.9641], ["Be", 0.7027, 0.9874, 0.7627], ["O", 0.6899, 0.336, 0.9642], ["O", 0.9026, 0.9306, 0.8298], ["O", 0.4457, 0.7356, 0.8725], ["O", 0.6728, 0.6658, 0.7875], ["Be", 0.7407, 0.7435, 0.7584], ["O", 0.154, 0.2981, 0.9638], ["O", 0.9384, 0.3612, 0.7878], ["O", 0.0544, 0.9976, 0.781], ["Be", 0.6631, 0.3398, 0.6748], ["O", 0.8239, 0.6687, 0.6397], ["Be", 0.0852, 0.4669, 0.7022], ["O", 0.4833, 0.115, 0.7347], ["Be", 0.9207, 0.7464, 0.9039], ["O", 0.7946, 0.1506, 0.962], ["Be", 0.258, 0.7293, 0.8397], ["Be", 0.6597, 0.1551, 0.6514], ["Be", 0.6125, 0.3093, 0.934], ["Be", 0.6234, 0.145, 0.7535], ["P", 0.0923, 0.0937, 0.7548], ["Be", 0.3021, 0.9773, 0.8098], ["Be", 0.9564, 0.6717, 0.7436], ["O", 0.6946, 0.8276, 0.9662], ["Be", 0.0997, 0.4892, 0.7969], ["Be", 0.3478, 0.0978, 0.7528], ["O", 0.1855, 0.3255, 0.6395], ["O", 0.8455, 0.72, 0.7407], ["Be", 0.4828, 0.4788, 0.8374], ["O", 0.8952, 0.3797, 0.9212], ["O", 0.6217, 0.8556, 0.8212], ["O", 0.808, 0.5211, 0.6819], ["O", 0.6996, 0.3007, 0.7658], ["Be", 0.593, 0.1679, 0.8867], ["O", 0.4422, 0.6083, 0.7343], ["O", 0.2161, 0.8237, 0.6408], ["Be", 0.8415, 0.0317, 0.6559], ["O", 0.5268, 0.6432, 0.9179], ["Be", 0.6692, 0.8149, 0.9065], ["O", 0.3843, 0.9664, 0.6884], ["O", 0.7138, 0.8193, 0.873], ["O", 0.9617, 0.8058, 0.8733], ["O", 0.5673, 0.417, 0.8209], ["O", 0.504, 0.027, 0.6385], ["O", 0.9388, 0.521, 0.7489], ["Be", 0.5561, 0.4019, 0.8855], ["Be", 0.6176, 0.0321, 0.9382], ["O", 0.124, 0.1146, 0.9231], ["O", 0.8168, 0.0509, 0.7885], ["Be", 0.404, 0.9341, 0.7565], ["Be", 0.1783, 0.6589, 0.6551], ["O", 0.1885, 0.5883, 0.8211], ["O", 0.0643, 0.2227, 0.7622], ["O", 0.0163, 0.5366, 0.641], ["O", 0.6233, 0.9241, 0.917], ["Be", 0.0979, 0.8273, 0.8559], ["Be", 0.8995, 0.1907, 0.7712], ["Be", 0.4995, 0.8763, 0.8014], ["O", 0.2165, 0.5082, 0.7733], ["Be", 0.9403, 0.491, 0.6726], ["O", 0.3216, 0.1927, 0.9629], ["O", 0.3342, 0.3707, 0.9241], ["O", 0.5358, 0.8098, 0.6931], ["Be", 0.7815, 0.2653, 0.9419], ["O", 0.4775, 0.4831, 0.6395], ["O", 0.0136, 0.5325, 0.9635], ["O", 0.433, 0.1199, 0.8265]]}, "definitions": "The barrier for holes is the channel's valence edge less the insulator's, and that for electrons is the insulator's conduction edge less the channel's. By our own rule, the glass's valence edge passes over one filled level for every 20 anions, which in oxides usually puts it 0.2 to 0.7 eV under the highest, and with nitrogen can put it further. Its conduction edge passes over up to as many empty levels that are spread over fewer than ten atoms.", "run_times": ["r²SCAN and HSE06 on the channel's crystal (8 atoms): 8 s on 16 vCPUs (Intel Xeon).", "melt, quench and vibrations of the glass with PET-MAD, 6 runs (139 atoms): 3,218 to 3,987 s each on 4 vCPUs (AMD EPYC).", "r²SCAN relaxation of the glass in the DFT code, 6 runs (139 atoms): 128 to 317 s each on 16 vCPUs (Intel Xeon).", "levels of the glass in the DFT code, once with HSE06 and twice with dielectric-dependent PBE0, 6 runs (139 atoms): 158 to 400 s each on 16 vCPUs (AMD EPYC, Intel Xeon).", "melt and quench of the insulator on the channel with PET-MAD, 10 runs (313 atoms): 1,181 to 5,265 s each on 16 vCPUs (AMD EPYC, Intel Xeon).", "r²SCAN relaxation of the stack in the DFT code, 10 runs (409 atoms): 209 to 501 s each on 16 vCPUs (Intel Xeon)."]}